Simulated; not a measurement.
{"formula": "ScNiSn3", "space_group": "Cmmm", "property": "relaxed structure and formation energy", "method": {"name": "r²SCAN", "program": "dft", "known_error": "On alloys and other crystals with few anions or none in our tests, it missed measured formation enthalpies by 0.05 eV per atom and volumes by 1.5% on average. Its competing phases and elements may have used any of our builds. Put on one zero, their energies agreed within 0.13 meV per atom in nine of ten, but about one magnetic run in fifty ended in another state."}, "notes": ["A learned potential took the relaxation's first steps, and DFT finished it. No distortion of lower symmetry was looked for, except any that an order of spins or orbitals brings, so the crystal may be unstable against one.", "The values with spin–orbit coupling rest on a further run, with no atom moved. All the others leave it out.", "The hull is built from a list of measured and predicted phases of these elements, in the same method. Most of those were relaxed by a learned potential and then loosely by DFT, which in a few left the potential's cell as it was.", "In our tests the cohesive energies of 22 transition metals missed by 0.4 eV per atom on average, and a compound carries its elements' errors in proportion.", "The states at the Fermi level are averaged over about 0.1 eV.", "A label such as Sn1 counts that element's sites, in the structure's order.", "The formation energy is relative to hcp Sc (ferromagnetic in r²SCAN, unlike the real metal; the moments lower that metal by about 40 meV per Sc atom), ferromagnetic fcc Ni and grey Sn.", "Our list of phases has no other structure of this formula, so none was compared.", "r²SCAN puts grey tin, the reference for Sn, about 0.1 eV per atom too far below white tin, the metal (against the real difference in Mehl et al., arXiv:2010.07168). So a metal's formation energy can be about 0.1 eV too high for each Sn atom, as our fit to measured intermetallics also finds, with a wide scatter. That changes its energy above the hull only where elemental Sn is a competing phase."], "values": {"formation_energy_eV_per_atom": -0.274, "energy_above_hull_meV_per_atom": 115, "cohesive_energy_eV_per_atom": 3.97, "band_gap_eV": 0.0, "states_at_fermi_level_per_eV_per_atom": 0.32, "unenhanced_sommerfeld_coefficient_mJ_per_K2_per_mol_of_atoms": 0.75, "density_g_per_cm3": 6.88, "volume_Å3_per_atom": 22.2, "magnetic_order": "none", "formation_energy_with_spin_orbit_eV_per_atom": -0.273, "band_gap_with_spin_orbit_eV": 0.0, "states_at_fermi_level_with_spin_orbit_per_eV_per_atom": 0.32, "dimensions_of_bonding": 3, "is_polar": false, "nearest_neighbours_Å": {"Ni–Sn": 2.38, "Sc–Sn": 3.27}, "neighbours": {"Sc": "10 Sn (6 at 3.27, 2 at 3.32 and 2 at 3.52 Å) and 4 Ni at 3.33 Å", "Ni": "5 Sn (1 at 2.38, 2 at 2.47 and 2 at 2.50 Å) and 4 Sc at 3.33 Å", "Sn1": "2 Ni at 2.47 Å (121° apart), 5 Sn (1 at 2.85 and 4 at 3.08 Å) and 2 Sc at 3.32 Å", "Sn2": "2 Ni at 2.50 Å (123° apart), 5 Sn (1 at 2.89 and 4 at 3.08 Å) and 2 Sc at 3.27 Å", "Sn3": "1 Ni at 2.38 Å, 2 Sn at 2.76 Å and 6 Sc (4 at 3.27 and 2 at 3.52 Å)"}, "lowest_mixture_of_other_formulas": [{"formula": "Sc3Ni4Sn3", "space_group": "P3m1", "share_of_atoms": 0.5, "formation_energy_eV_per_atom": -0.634, "structure_is_from": "our own calculations"}, {"formula": "Sn", "share_of_atoms": 0.35}, {"formula": "ScSn2", "space_group": "I4_1/amd", "share_of_atoms": 0.15, "formation_energy_eV_per_atom": -0.473, "structure_is_from": "the Materials Project"}], "energy_above_that_mixture_meV_per_atom": 115}, "structure": {"cell": {"a": 4.405, "b": 23.422, "c": 4.303}, "sites": [["Sc", "4i", 0, 0.1668, 0], ["Ni", "4j", 0, 0.3873, 0.5], ["Sn", "4i", 0, 0.4391, 0], ["Sn", "4j", 0, 0.0618, 0.5], ["Sn", "4j", 0, 0.2856, 0.5]], "relaxed_in": "r²SCAN", "before_relaxation": {"source": "a guess, made by putting other elements into another crystal's structure, and relaxing or resizing it with learned potentials", "space_group": "Cmmm", "cell": {"a": 4.386, "b": 23.542, "c": 4.327}, "sites": [["Sc", "4i", 0, 0.1668, 0], ["Ni", "4j", 0, 0.3873, 0.5], ["Sn", "4i", 0, 0.439, 0], ["Sn", "4j", 0, 0.0616, 0.5], ["Sn", "4j", 0, 0.2861, 0.5]]}}, "notes_on_the_results": {"notes": ["The relaxed crystal is itself among the listed phases, one built by analogy with a form of ScNiSi₃.", "No lower state came from starting with parallel or opposed spins."]}, "run_times": {"relaxation_and_ground_state": ["The learned potential PET-OMat, first guess at the structure, which DFT may not use (10 atoms): 8 s on 4 vCPUs (Intel Xeon).", "r²SCAN single point, 8 runs (10 atoms): from 12 s (128 k-points, light settings) to 34 s (480 k-points) on 4 vCPUs (Intel Xeon), summing to 3.0 min.", "r²SCAN single point, 4 runs (20 atoms, spin-polarised, light settings): from 9 s (64 k-points) to 33 s (98 k-points) on 16 vCPUs, summing to 98 s.", "r²SCAN relaxation, 2 runs (10 atoms): 19 s (243 k-points, 6 steps) and 20 s (480 k-points, 5 steps) on 16 vCPUs (Intel Xeon).", "r²SCAN single point with band energies (10 atoms, 243 k-points, bands at 177 k-points): 18 s on 16 vCPUs (Intel Xeon).", "r²SCAN single point with density of states (10 atoms, 100 k-points, 800-point k-mesh for the density of states): 15 s on 16 vCPUs (Intel Xeon).", "r²SCAN+SOC single point with density of states (10 atoms, 100 k-points, 800-point k-mesh for the density of states): 74 s on 16 vCPUs (Intel Xeon).", "Together these used 77 vCPU-minutes."]}}